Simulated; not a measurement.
{"formula": "Co7Sb2O12", "space_group": "C2", "property": "orbital make-up of the electronic states", "method": {"name": "r²SCAN+U (U = 2.3 eV on Co), with Löwdin's projections of the states", "program": "our DFT code", "known_error": "In our tests on eleven compounds of Cr to Ni, VASP's U, which acts on other orbitals than our DFT code's, gave the d states 1 to 9 points more of the valence edge, in one made the lowest empty state another band's, and moved the d states' centre up by up to 0.4 eV and the anion's p down by up to 0.6 in the five where those were compared, while another choice of orbitals often changes a share by 10 to 60% of itself."}, "notes": ["Our DFT code projects the states on free atoms' orbitals, made orthogonal by Löwdin's method, and our own script averages over energy, so counts and shares are approximate.", "A shell's centre is the mean energy of the middle 80% of its filled states, over all its element's atoms, and its marks are the means around their 10% and 90% points. Its count includes its share of the bonds, so a formally empty shell has one too.", "What a shell has below the lowest energy that is counted, as in the 2s bands of N, O and F, is left out, so its count can be short.", "Energies are from the valence-band top, and states are counted down to −12 eV, or −17 for Sb 5s. A shell may have gaps between its marks, so its centre is a mean and needn't be a level. Weight in a distant band can pull a mark far out, and the centre too.", "The U lowers the filled states of the shell that it acts on and raises the empty ones, so these figures depend on its size.", "The shares of the highest filled and the lowest empty state are means over any states that are degenerate with them. Those within 0.3 eV can differ, since a flatter band nearby can outweigh that state.", "These states are calculated without spin–orbit coupling, which would split Sb 5p.", "The remaining notes are on the crystal's structure and ground state.", "In our tests on oxides, the gap in r²SCAN with a U missed measured ones by 0.5 eV on average, and was about as often too wide as too narrow.", "r²SCAN+U can choose the wrong magnetic order, or give one to a crystal that really has none."], "caution": "Some of these results are doubtful; see the notes after them.", "structure": {"cell": {"a": 10.448, "b": 6.099, "c": 15.001, "beta": 90.26}, "sites": [["Co", "2a", 0, 0, 0], ["Co", "2b", 0, 0.4791, 0.5], ["Co", "4c", 0.0042, 0.5038, 0.1302], ["Co", "4c", 0.0838, 0.2469, 0.339], ["Co", "4c", 0.1584, 0.0043, 0.5415], ["Co", "4c", 0.1618, 0.4924, 0.6614], ["Co", "4c", 0.1685, 0.9866, 0.8015], ["Co", "4c", 0.2495, 0.249, 0.9996], ["Sb", "4c", 0.0856, 0.741, 0.3387], ["Sb", "4c", 0.1701, 0.0031, 0.1656], ["O", "4c", 0.0075, 0.511, 0.2637], ["O", "4c", 0.0171, 0.9813, 0.2526], ["O", "4c", 0.0686, 0.7358, 0.5874], ["O", "4c", 0.0755, 0.2613, 0.587], ["O", "4c", 0.0891, 0.2277, 0.0903], ["O", "4c", 0.0923, 0.7752, 0.0891], ["O", "4c", 0.1627, 0.5064, 0.4107], ["O", "4c", 0.1655, 0.9813, 0.4067], ["O", "4c", 0.1676, 0.9981, 0.9287], ["O", "4c", 0.1775, 0.4969, 0.9105], ["O", "4c", 0.2381, 0.7629, 0.2517], ["O", "4c", 0.2436, 0.2188, 0.2503]], "relaxed_in": "r²SCAN+U (U = 2.3 eV on Co)", "starting_structure": "a calculated one from the Materials Project"}, "values": {"filled_shells": {"Co 3d": {"electrons_per_atom": 7.2, "centre_eV": -3.15, "lower_mark_eV": -5.9, "upper_mark_eV": -0.9}, "Sb 5s": {"electrons_per_atom": 0.7, "centre_eV": -9.64, "lower_mark_eV": -10.1, "upper_mark_eV": -6.3}, "Sb 5p": {"electrons_per_atom": 1.1, "centre_eV": -6.55, "lower_mark_eV": -7.4, "upper_mark_eV": -3.9}, "O 2p": {"electrons_per_atom": 5.2, "centre_eV": -4.25, "lower_mark_eV": -7.0, "upper_mark_eV": -1.6}}, "shares_within_0.3_eV_of_the_valence_band_top_percent": {"O 2p": 58, "Co 3d": 40, "the rest": 2}, "shares_within_0.3_eV_of_the_conduction_band_bottom_percent": {"Sb 5s": 19, "O 2p": 18, "Co 3d": 6, "the rest": 56}, "shares_of_the_highest_filled_state_percent": {"O 2p": 64, "Co 3d": 34, "the rest": 2}, "shares_of_the_lowest_empty_state_percent": {"Sb 5s": 17, "O 2p": 14, "Co 3d": 5, "the rest": 63}, "other_spins_edge_below_the_valence_band_top_eV": 0.46, "other_spins_edge_above_the_conduction_band_bottom_eV": 0.01, "top_and_bottom_have_opposite_spins": true}, "ground_state": {"method": "r²SCAN+U", "program": "our DFT code", "energy_above_hull_meV_per_atom": 0, "magnetic_order": "ferrimagnetic"}, "notes_on_the_results": {"notes": ["The rest of the states lies in shells that aren't named, such as most elements' outer s, or in no orbital, as between the atoms. At the conduction-band bottom it is so large that the named shells are a poor description. Most metals' empty p shells aren't projected on, so their neighbours' counts and shares take in part of that weight.", "The remaining notes are on the crystal's structure and ground state.", "The electrons with a U may settle in several states, and this is the lowest that a search found in this cell."]}, "run_times": {"this_property": ["Our DFT code, r²SCAN+U single point with density of states (42 atoms, 75 k-points, 484-point k-mesh for the density of states, spin-polarised): 21 min on 16 vCPUs (Intel Xeon)."]}}